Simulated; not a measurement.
{"formula": "Tl3NdAc2Te6", "space_group": "C2/m", "property": "band gap", "method": {"name": "HSE06, without phonons or spin–orbit coupling, but for the values that name the coupling", "program": "our DFT code", "known_error": "In our tests on six semiconductors with 4f electrons in the core, HSE06's gap was narrower than the measured one, mostly an edge of absorption, by 0.35 eV on average and by up to 0.6."}, "notes": ["Real 4f levels can lie within the gap, and absorb light below it.", "Coordinates of k are in the reciprocal axes of the conventional cell.", "The remaining notes are on the crystal's structure and ground state.", "Nd is calculated as trivalent, with its 4f electrons held in the core, so their moment and levels are left out. Its PAW file is pslibrary's, regenerated with an added f projector that was set by agreement with VASP.", "The ground state's values with spin–orbit coupling are our DFT code's without it, plus the changes that VASP finds in r²SCAN, since our DFT code can't add it with our PAW files that hold 4f electrons in the core."], "caution": "The crystal's structure or ground state is in some doubt; see the notes after the results.", "structure": {"cell": {"a": 8.143, "b": 14.094, "c": 8.482, "beta": 108.65}, "sites": [["Tl", "2a", 0, 0, 0], ["Tl", "4g", 0, 0.3308, 0], ["Nd", "2d", 0, 0.5, 0.5], ["Ac", "4h", 0, 0.1662, 0.5], ["Te", "4i", 0.2557, 0, 0.7315], ["Te", "8j", 0.2368, 0.3391, 0.7283]], "relaxed_in": "r²SCAN+rVV10", "starting_structure": "a calculated one from the Alexandria database"}, "values": {"band_gap_eV": 1.45, "gap_type": "indirect", "valence_top_at": "zone-boundary point k = (0, 0, 0.5)", "conduction_bottom_at": "zone-boundary point k = (0.5, 0.5, −0.5)", "least_direct_gap_eV": 2.17, "least_direct_gap_at": "zone-boundary point k = (0, 0, 0.5)", "band_gap_with_spin_orbit_eV": 1.34, "least_direct_gap_with_spin_orbit_eV": 1.94}, "ground_state": {"method": "r²SCAN+rVV10", "program": "our DFT code", "energy_above_hull_meV_per_atom": 20, "band_gap_eV": 1.22, "band_gap_with_spin_orbit_eV": 1.12, "magnetic_order_without_4f_moments": "none"}, "notes_on_the_results": {"notes": ["The gap with spin–orbit coupling is HSE06's, less the 0.11 eV that the coupling takes from the gap in VASP's r²SCAN on this structure. That is only an estimate, and may be too wide, since VASP's band edges weren't searched for. The least direct gap with it is estimated in the same way. The coupling can't be added in our DFT code, since our PAW files with 4f electrons in the core are only scalar-relativistic.", "The remaining notes are on the crystal's structure and ground state.", "The ground state's band edges weren't searched for again with spin–orbit coupling, so its gap with that may be too wide."]}, "run_times": {"this_property": ["Our DFT code, HSE06 single point with band energies (12 atoms, 18 k-points, bands at 6 k-points): 4.0 min on 32 vCPUs (Intel Xeon)."]}}